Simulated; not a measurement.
{"formula": "SrMgGe", "space_group": "Pnma", "property": "Seebeck coefficient against doping and temperature", "of": {"carriers": "electrons"}, "method": {"name": "Boltzmann equation at a constant relaxation time, on HSE06's bands with spin–orbit coupling, as our own script fitted them to its levels and r²SCAN's", "program": "The DFT code and BoltzTraP2 26.3.1", "known_error": "In our tests on 16 doped crystals with gaps under 1 eV in r²SCAN, it missed 66 measured coefficients by 20 μV/K in the median, and nine in ten by under 70. Our checks add no k-points between the lines that a note describes, so a value can occasionally be off by several times what they show, above all where many bands cross near an edge, as in a supercell."}, "notes": ["The undoped values hang on the gap, and the coefficient above all on the assumption that electrons and holes have the same relaxation time. At 300 K they hold only for a perfect crystal, since a real one's defects can outnumber so few carriers.", "Each mass is that of one parabolic band with as many electrons and the same conductivity or Seebeck coefficient. Those are of the electrons alone, and count the undoped crystal's own among them.", "The values without an axis are for grains of all orientations side by side.", "While one sign of carrier conducts, the coefficient depends on how the relaxation time changes with energy, and not on its length. The second set of values has scattering in proportion to the density of states, which in doped crystals missed measurements by more, nearly always falling short, and sometimes had the wrong sign.", "Doping only moves the Fermi level in the static crystal's bands, which is crude at 10²¹ per cm³. Phonon drag and polarons are left out, and whether the crystal can be so doped or so heated isn't calculated.", "The remaining notes are on the crystal's structure and ground state.", "A real form can lie above another if it is made at high pressure or temperature. DFT can also misrank two forms, as r²SCAN puts rutile above anatase, and hcp Co above bcc."], "caution": "The crystal's structure or ground state is in some doubt; see the notes after the results.", "structure": {"cell": {"a": 7.842, "b": 4.605, "c": 8.567}, "sites": [["Sr", "4c", 0.0151, 0.25, 0.1834], ["Mg", "4c", 0.1413, 0.25, 0.5629], ["Ge", "4c", 0.2803, 0.25, 0.8914]], "relaxed_in": "r²SCAN", "starting_structure": "a calculated one from the Materials Project"}, "values": {"net_doping_per_cm3": [1e+18, 1e+19, 1e+20, 1e+21], "seebeck_coefficient_microvolt_per_K": {"300 K": [-392, -202, -101, -58], "600 K": [-277, -346, -203, -104], "900 K": [-99, -234, -273, -136]}, "seebeck_coefficient_with_scattering_by_density_of_states_microvolt_per_K": {"300 K": [-348, -153, 24, -28], "600 K": [-248, -231, -56, -27], "900 K": [-71, -148, -122, -41]}, "seebeck_coefficient_by_axis_microvolt_per_K": {"a": {"300 K": [-404, -216, -133, -73], "600 K": [-69, -378, -249, -123], "900 K": [29, -141, -308, -153]}, "b": {"300 K": [-390, -198, -86, -50], "600 K": [-371, -330, -180, -90], "900 K": [-202, -288, -252, -121]}, "c": {"300 K": [-400, -218, -148, -66], "600 K": [-148, -391, -250, -118], "900 K": [null, -173, -309, -153]}}, "conductivity_over_relaxation_time_1e18_per_ohm_m_s": {"300 K": [0.11, 1.1, 8.4, 44], "600 K": [0.18, 0.81, 6.7, 43], "900 K": [0.95, 1.1, 5.5, 42]}, "conductivity_over_relaxation_time_by_axis_1e18_per_ohm_m_s": {"a": {"300 K": [0.032, 0.32, 3.0, 25], "600 K": [0.092, 0.3, 2.8, 26], "900 K": [0.63, 0.65, 2.7, 25]}, "b": {"300 K": [0.26, 2.6, 18, 75], "600 K": [0.35, 1.7, 13, 72], "900 K": [1.5, 2.0, 10, 67]}, "c": {"300 K": [0.039, 0.39, 4.1, 33], "600 K": [0.1, 0.39, 3.7, 33], "900 K": [0.74, 0.79, 3.5, 32]}}, "undoped_seebeck_coefficient_microvolt_per_K": {"300 K": -246, "600 K": -131, "900 K": -80}, "undoped_seebeck_coefficient_with_scattering_by_density_of_states_microvolt_per_K": {"300 K": -340, "600 K": -160, "900 K": -59}, "undoped_seebeck_coefficient_by_axis_microvolt_per_K": {"a": {"300 K": 322, "600 K": 118, "900 K": 48}, "b": {"300 K": -558, "600 K": -294, "900 K": -188}, "c": {"300 K": 132, "600 K": null, "900 K": null}}, "undoped_conductivity_over_relaxation_time_1e18_per_ohm_m_s": {"300 K": 0.0017, "600 K": 0.15, "900 K": 0.94}, "undoped_conductivity_over_relaxation_time_by_axis_1e18_per_ohm_m_s": {"a": {"300 K": 0.0011, "600 K": 0.096, "900 K": 0.63}, "b": {"300 K": 0.0032, "600 K": 0.26, "900 K": 1.5}, "c": {"300 K": 0.00094, "600 K": 0.1, "900 K": 0.74}}, "undoped_carriers_of_each_sign_per_cm3": {"300 K": 1e+16, "600 K": 1.2e+18, "900 K": 9e+18}, "fermi_level_above_the_conduction_band_bottom_eV": {"300 K": [-0.05, 0.02, 0.13, 0.28], "600 K": [-0.15, -0.06, 0.08, 0.27], "900 K": [-0.18, -0.15, 0.01, 0.24]}, "conductivity_mass_in_electron_masses": {"300 K": [0.25, 0.25, 0.33, 0.63], "600 K": [0.35, 0.35, 0.42, 0.65], "900 K": [0.48, 0.48, 0.52, 0.68]}, "seebeck_mass_in_electron_masses": {"300 K": [0.46, 0.45, 0.79, 2.0], "600 K": [0.76, 0.79, 1.1, 1.9], "900 K": [1.2, 1.2, 1.3, 1.8]}, "highest_power_factor_over_relaxation_time_1e10_W_per_m_K2_s": {"300 K": 16, "600 K": 47, "900 K": 77}, "doping_at_that_power_factor_per_cm3": {"300 K": 7e+20, "600 K": 9e+20, "900 K": 9e+20}, "seebeck_coefficient_at_that_power_factor_microvolt_per_K": {"300 K": -68, "600 K": -110, "900 K": -140}, "with_a_coefficient_of_at_least_100_microvolt_per_K": {"highest_power_factor_over_relaxation_time_1e10_W_per_m_K2_s": {"300 K": 9.0}, "doping_at_that_power_factor_per_cm3": {"300 K": 1e+20}, "seebeck_coefficient_at_that_power_factor_microvolt_per_K": {"300 K": -100}}, "gap_of_these_bands_eV": 0.35}, "ground_state": {"method": "r²SCAN", "program": "dft", "energy_above_hull_meV_per_atom": 11, "magnetic_order": "none"}, "notes_on_the_results": {"notes": ["The bands are r²SCAN's, corrected by a fit to HSE06's own levels at 38 k-points. Near the edges the fit misses a point that is left out of it by about 5 meV, on average.", "The bands have a gap of 0.35 eV, against a gap of 0.27 eV in r²SCAN with spin–orbit coupling. HSE06 was made self-consistent on a thin k-mesh, which can widen a narrow gap by about 0.05 eV.", "Within 0.3 eV of their bottom, the conduction bands have minima at Γ (one valley), at the zone-boundary point k = (0, 0.5, 0.5) (one valley, shared by 2 bands, 0.13 eV higher), at a point near k = (0, 0.43, 0) (2 valleys, 0.16 eV higher) and at Γ (one valley, 0.23 eV higher). Here k is in the reciprocal axes of the conventional cell. Valleys with a barrier of under 15 meV between them count as one. Where two bands cross, the interpolation can make the crossing look like a valley.", "The sums count the calculated bands' states within 1.2 eV of the band edges, with BoltzTraP2's limit on the Fermi function's argument (fd._FD_XMAX) set to 60. For the second set, our script finds the mean squared velocity at each energy in bins of 0.005 meV, on up to eight randomly shifted k-meshes.", "BoltzTraP2 interpolated the bands from 549 k-points that symmetry leaves distinct, and misses further points near the edges by about 2 meV. The crystal's lattice planes lie up to 8.6 Å apart, so each k-point near a band edge was put on a line of 16 across the zone, at right angles to those planes. As a check, the sums were repeated with lines of half as many, and with a Fourier series that is smoother from one line to the next, each time with other random shifts. That changes the given tables of Seebeck coefficients and conductivities by 5% or less, with a coefficient's size taken as at least 86 μV/K and at most 500. Any that it changes by over 5%, or doesn't give, is null, as is an axis's coefficient wherever its conductivity is. So is any mass or power factor that rests on one, or itself changes by over 10%, or whose best doping isn't settled.", "The undoped crystal's own electrons and holes change the coefficient by 10 μV/K or more up to 10¹⁸ per cm³ at 600 K and up to 10¹⁹ at 900 K, and the second set's often at heavier doping and lower temperature too. Those values hang on the gap, and on giving electrons and holes the same relaxation time.", "The highest power factor is sought among the dopings of 10¹⁷ to 10²¹ per cm³ that give the coefficient the carriers' own sign, and leave the Fermi level within 0.5 eV of the gap. At 300 K its coefficient is under 100 μV/K in size, so the carriers' own conduction of heat would leave a poor thermoelectric.", "The remaining notes are on the crystal's structure and ground state.", "The crystal lies 11 meV per atom above another structure of this formula, one built by analogy with a form of BaMgGe, in space group P4/nmm.", "In r²SCAN, a gap as narrow as this crystal's is often half the real one, or less."]}, "run_times": {"this_property": ["r²SCAN+SOC single point with band energies, 11 runs (12 atoms, 60 k-points): from 13 s (bands at 8 k-points) to 45 s (bands at 86 k-points) on 16 vCPUs, summing to 5.4 min.", "Gaussian-process model of a hybrid's correction to the bands, 3 runs: 1 to 2 s each on 4 vCPUs (AMD EPYC), summing to 4 s.", "HSE06+SOC single point with band energies, 3 runs (12 atoms, 18 k-points, light settings): from 2.5 min (bands at 9 k-points) to 2.8 min (bands at 12 k-points) on 16 vCPUs (AMD EPYC), summing to 8.0 min.", "BoltzTraP2, band interpolation and Boltzmann transport, 3 runs (12 atoms, 9 bands): from 19 s (549 irreducible k-points) to 36 s (425 irreducible k-points) on 4 vCPUs (AMD EPYC), summing to 88 s.", "BoltzTraP2, band interpolation and search for valleys (12 atoms, 9 bands, 219 irreducible k-points): 13 s on 4 vCPUs (AMD EPYC).", "Together these used 3.7 vCPU-hours."]}}